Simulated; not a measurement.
{"formula": "La2CoHfO6", "space_group": "P2_1/c", "property": "refractive index and optical absorption", "method": {"name": "r²SCAN+U by independent particles, moved to HSE06's gap, without excitons, local fields, phonons or spin–orbit coupling", "program": "dft", "known_error": "We have no test on magnets, and in our tests on 54 other crystals with direct gaps over 1.2 eV, it missed the refractive index measured below the gap by 3% on average."}, "notes": ["In a magnet one shift for all transitions is crude, and those within an ion's own shell, which colour many such crystals, are missing. r²SCAN+U misplaces the f levels of La, so the transitions from or to them are unreliable.", "The onsets share the error of HSE06's gap. In our tests on 44 magnetic insulators of 3d metals, HSE06 missed the measured gap, mostly an edge of absorption, by 0.7 eV on average, and was usually too wide.", "The remaining notes are on the crystal's structure and ground state.", "In our tests on oxides, the gap in r²SCAN with a U missed measured ones by 0.5 eV on average, and was about as often too wide as too narrow.", "r²SCAN+U can choose the wrong magnetic order, or give one to a crystal that really has none."], "structure": {"cell": {"a": 5.658, "b": 5.8, "c": 9.842, "beta": 124.79}, "sites": [["La", "4e", 0.2364, 0.0479, 0.7486], ["Co", "2a", 0, 0, 0], ["Hf", "2d", 0.5, 0, 0.5], ["O", "4e", 0.1566, 0.2007, 0.4506], ["O", "4e", 0.2464, 0.7085, 0.4456], ["O", "4e", 0.3518, 0.0332, 0.2535]], "relaxed_in": "r²SCAN+U (U = 2.3 eV on Co)", "starting_structure": "a calculated one from the Alexandria database"}, "values": {"refractive_index_at_long_wavelengths": 2.07, "electronic_permittivity": 4.3, "refractive_index_at_589_nm": 2.11, "refractive_index_at_589_nm_by_polarisation": {"nearly perpendicular to the ab plane": 2.09, "along b": 2.12, "at 7° from a": 2.13}, "birefringence_at_long_wavelengths": 0.03, "birefringence_at_589_nm": 0.031, "abbe_number": 39, "onset_of_direct_absorption_at_1_per_μm_eV": 4.73, "onset_above_band_gap_eV": 0.24, "onset_of_direct_absorption_at_10_per_μm_eV": 5.62, "direct_absorption_at_589_nm_per_μm": 0, "efficiency_of_an_ideal_solar_cell_0.5_μm_thick_by_direct_absorption_percent": 0.0}, "ground_state": {"method": "r²SCAN+U", "program": "dft", "energy_above_hull_meV_per_atom": 2, "magnetic_order": "antiferromagnetic"}, "notes_on_the_results": {"notes": ["Every transition is moved up by 1.06 eV, which makes the least direct gap 4.59 eV, as in HSE06. The band gap in HSE06 is 4.50 eV, and without phonons nothing is absorbed between the two.", "The transition across r²SCAN+U's least direct gap is forbidden or nearly so: its Kane energy 2|p|²/m is under 0.01 eV. The first transition at that point whose mean Kane energy is 1 eV or more lies 1.77 eV higher.", "Some polarisation reaches 1 per μm at 4.66 eV, and at 4.93 eV all of them do, a spread of 0.27 eV. The first polarisation lies along b and the last along b, 0° apart. In between, the strongest absorption falls back to 0.21 per μm, at 4.85 eV.", "Up to 12 eV, the mean ε₂, smoothed by 0.1 eV, has peaks of 5.6 at 7.2 eV and 6.4 at 9.0 eV."]}, "run_times": {"this_property": ["HSE06 single point with band energies (40 atoms, 12 k-points, bands at 7 k-points, spin-polarised): 2.5 min on 32 vCPUs (AMD EPYC).", "r²SCAN+U single point with independent-particle optics (40 atoms, 80 k-points, 454 bands, k·p interpolation between the k-points, spin-polarised): 4.4 min on 16 vCPUs (AMD EPYC).", "r²SCAN+U single point with independent-particle optics (40 atoms, 80 k-points, 1 k-point for the optics, 204 empty bands, spin-polarised): 5.3 min on 16 vCPUs (Intel Xeon).", "Together these used 3.9 vCPU-hours."]}}